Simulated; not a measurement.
{"formula": "Rh2HfGa", "space_group": "P4/mmm", "property": "optical response and colour of a metal", "method": {"name": "r²SCAN", "program": "dft", "known_error": "In our tests on 21 metals, its reflectance near 633 nm missed the measured one by 4 percentage points in the median, but by 19 to 28 in copper, TiN and AuAl₂, and in an earlier test by 38 in VN."}, "notes": ["The spectrum is that of independent particles, without local fields or spin–orbit coupling. The free electrons' damping isn't calculated, but taken as 0.1 eV. The transitions between bands are smeared by 0.1 eV, and their lifetimes, which would smooth peaks and dips, are left out.", "A reflectance is a flat surface's at normal incidence, and the colour is that of its mirror reflection in daylight. They and ε are means over polarisations. The film is free-standing and has that mean ε, and the sunlight is AM1.5G. The sphere is far smaller than the wavelength, and a value for a range is a mean over photon energy.", "The lowest plasmon is taken as the first energy at which ε₁ rises through zero with an ε₂ under 2, or under 5 if that zero is sharp. The strongest peak of energy loss can lie far higher. Over 8 eV ε₁ often grazes zero, so the plasmon can be many eV wide, and another zero could have counted. Its energy hasn't been tested against measurement."], "caution": "The crystal's structure or ground state is in some doubt; see the notes after the results.", "values": {"unscreened_plasma_energy_of_free_electrons_eV": 4.39, "least_unscreened_plasma_energy_over_polarisations_eV": 2.82, "polarisation_of_plasmon_and_onset": "along c", "lowest_plasmon_eV": 17.1, "interband_onset_eV": null, "reflectance_percent": {"450 nm": 51, "550 nm": 47, "633 nm": 49, "650 nm": 48}, "permittivity_at_633_nm": {"ε1": 12, "ε2": 19}, "interband_ε2": {"0.5 eV": 34, "0.75 eV": 29, "1 eV": 12, "1.25 eV": 11, "1.5 eV": 12, "2 eV": 19, "3 eV": 14, "5 eV": 16}, "colour_CIELAB": {"L*": 75, "a*": 3, "b*": -2, "C*": 3}, "sunlight_absorbed_by_an_opaque_piece_percent": 50, "daylight_through_a_10_nm_film_percent": 23, "width_of_hyperbolic_range_eV": 0.0, "absorption_of_a_small_sphere_in_water_um2_per_um3": {"400 to 700 nm": 11, "700 to 1350 nm": 5.7}, "mean_interband_ε2_from_800_to_2500_nm": 18}, "structure": {"cell": {"a": 4.189, "c": 3.494}, "sites": [["Rh", "2e", 0, 0.5, 0.5], ["Hf", "1a", 0, 0, 0], ["Ga", "1c", 0.5, 0.5, 0]], "relaxed_in": "r²SCAN", "starting_structure": "a calculated one from the Open Quantum Materials Database"}, "ground_state": {"method": "r²SCAN", "program": "dft", "energy_above_hull_meV_per_atom": 84, "magnetic_order": "none"}, "notes_on_the_results": {"notes": ["The free electrons' plasma energy is 4.39 eV (2.8 across c and 6.5 along c). The plasmon is given for light polarised along c, where the crystal conducts best. That polarisation's ε₁ first rises through zero at 1.46 eV, but with an ε₂ of 12 that is too damped to count as a plasmon. The lowest zero that is sharp, or has little loss, is the plasmon at 17.10 eV.", "Up to 8 eV, the mean ε₂ of the transitions between bands has local peaks of 21 at 2.6 eV and 18 at 4.0 eV. For light polarised along c, the ε₂ of the transitions between bands is already over 1 at 0.3 eV, the lowest energy that is looked at, so no onset is given. A clear window, in which it stays under 1 just above the plasmon, is looked for only where the plasmon lies under 5 eV.", "At 633 nm, depending on the polarisation, it reflects 48% across c and 51% along c, a contrast of 3 points.", "Between 0.5 and 5 eV, a small sphere of it in water absorbs with its most prominent peak at 1.39 eV, where its cross-section for each volume is 6.9 μm² per μm³ and ε is −2.9 + 12i for the polarisation that absorbs most. By 5 eV that cross-section has risen further, to 35. The sphere's plasmon needs ε₁ near −3.5 and a small ε₂.", "From 0.94 eV to 1.45 eV, ε₁ is negative for one polarisation and positive for another, and that is the widest of several such stretches. But to count as hyperbolic it has to be larger in size than ε₂ in both, and no such range is 0.05 eV wide. Within that stretch it comes nearest at 1.21 eV, where ε is 10 + 11i across c and −11 + 13i along c.", "The remaining notes are on the crystal's structure and ground state.", "The crystal lies 84 meV per atom above another structure of this formula, one from OQMD in space group I4/mmm."]}, "run_times": {"this_property": ["r²SCAN single point with independent-particle optics (4 atoms, 1,008 k-points, 252-point k-mesh for the optics, 74 bands, k·p interpolation between the k-points): 41 s on 4 vCPUs (Intel Xeon)."]}}